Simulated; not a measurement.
{"formula": "LiPdGaF6", "space_group": "P-31c", "property": "surface energy and band edges", "of": {"face": "(1 0 -1 2)", "termination": "2 F, with F at 0.27 Å beneath it as cut"}, "method": {"name": "r²SCAN on a slab, with HSE06 for the band edges that are marked so", "program": "dft"}, "notes": ["The cut breaks 6.2 Pd–F (2.19 Å), 3.1 Ga–F (1.89 Å) and 3.1 Li–F (1.99 Å) bonds per nm², for the two new faces together.", "The slab is bare and stoichiometric. A learned potential (PET-OMat) chose its cut and starting positions, from which r²SCAN relaxed it, with its middle held.", "The remaining notes are on the crystal's structure and ground state.", "r²SCAN can choose the wrong magnetic order, or give one to a crystal that really has none."], "caution": "Some of these results are doubtful; see the notes after them.", "values": {"surface_energy_J_per_m2": null, "ionisation_energy_eV": null, "electron_affinity_eV": null}, "structure": {"cell": {"a": 5.056, "c": 9.228}, "sites": [["Li", "2c", "1/3", "2/3", 0.25], ["Pd", "2b", 0, 0, 0], ["Ga", "2d", "2/3", "1/3", 0.25], ["F", "12i", 0.0149, 0.3622, 0.6364]], "relaxed_in": "r²SCAN", "starting_structure": "a calculated one from the Materials Project", "slab": {"atoms": 108, "thickness_A": 19.1, "surface_cell": {"a": 5.06, "b": 12.72, "gamma": 90.0}}}, "ground_state": {"method": "r²SCAN", "program": "dft", "energy_above_hull_meV_per_atom": 0, "magnetic_order": "antiferromagnetic"}, "notes_on_the_results": {"notes": ["The slab, or the cell that it's set against, may not have kept the crystal's state of spins and orbitals, since the slab has under a quarter of that cell's gap. So its figures are unreliable, and none is given as a value.", "The remaining notes are on the crystal's structure and ground state.", "Without a U, the gap in r²SCAN of a compound with moments on an open d shell can be several times too narrow."], "on_the_method": {"known_error": "None applies, since it gives no value."}}, "run_times": {"this_property": ["The learned potential PET-OMat, first guess at the structure, which DFT may not use (18 atoms): 9 s on 4 vCPUs (Intel Xeon).", "The learned potential PET-OMat, screening and relaxations of candidate slabs, 4 runs: from 88 s (at most 96 atoms, 1 face) to 7.8 min (at most 96 atoms, 11 faces) on 16 vCPUs (AMD EPYC), summing to 15 min.", "r²SCAN relaxation in a fixed cell, 8 runs (spin-polarised, cell with vacuum): from 38 s (54 atoms, 8 k-points, 4 steps) to 3.2 min (108 atoms, 10 k-points, 5 steps) on 16 vCPUs, summing to 12 min.", "r²SCAN single point, 14 runs (spin-polarised): from 19 s (54 atoms, 6 k-points, cell with vacuum) to 3.1 min (108 atoms, 18 k-points, cell with vacuum) on 16 vCPUs (AMD EPYC), summing to 14 min.", "r²SCAN single point (18 atoms, 72 k-points, spin-polarised): 28 s on 4 vCPUs (Intel Xeon).", "r²SCAN single point with band energies, 4 runs (spin-polarised, cell with vacuum): from 99 s (90 atoms, 12 k-points, bands at 22 k-points) to 4.1 min (108 atoms, 18 k-points, bands at 22 k-points) on 16 vCPUs (AMD EPYC), summing to 12 min.", "r²SCAN single point with band energies (18 atoms, 48 k-points, bands at 1 k-point, spin-polarised): 12 s on 4 vCPUs (Intel Xeon).", "HSE06 single point with band energies (18 atoms, 48 k-points, bands at 3 k-points, spin-polarised): 68 s on 16 vCPUs (AMD EPYC).", "HSE06 single point, 4 runs (spin-polarised, cell with vacuum): from 2.7 min (54 atoms, 6 k-points) to 11 min (72 atoms, 8 k-points) on 16 vCPUs (AMD EPYC), summing to 21 min.", "Together these used 20 vCPU-hours.", "These runs were for 4 cuts of its faces together."]}}